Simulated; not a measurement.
{"material": "amorphous SiO₂/largely crystalline HfO₂ with an oxide layer of 75% V and 25% Nb", "family": "dipole layers between amorphous silica and largely crystalline hafnia", "design": {"dopant": "V", "codopant": "Nb", "share": 25}, "added_cations_1e14_per_cm2": {"Nb": 1.81, "V": 5.44}, "method": "Learned potentials made this structure. NEP89 quenched the two films, and PET-MAD relaxed them, and then, with every mass set to 25 u, melted the middle of the stack at 5000 K, held it at 3200 K for 4.5 ps, cooled it to 1400 K in 9 ps and then to 100 K, and relaxed it. r²SCAN at 500 eV (PAW, Γ point, dipole correction) then relaxed it for up to 12 steps, towards 0.12 eV/Å. Atoms tagged 0 stayed where the potentials put them, and those tagged 2 moved as one body. The undoped stacks' and crystalline oxides' values were calculated beforehand in the DFT code, with the same PAW files. A threshold shift is the vacuum step of a blank, which is the same stack with a layer of HfO₂, less this stack's.", "check_against_measurements": "This method missed its check: for six elements, differences between mean shifts were 0.32 V off, where 0.25 was allowed and predicting no change gives 0.44. That supports a large change's direction, and not its size. The other quantities are unchecked. No measured shift was compared for Nb. No measured shift was compared for V.", "limits": "There is no silicon channel, gate metal or fixed charge, and the layer was put at the interface by hand. The potentials have no explicit long-range electrostatics. PET-MAD's energies favour large dipoles more than r²SCAN's do, so it probably exaggerates differences between layers. The slab's free faces can set its gap. The melt's height is fixed by an assumed volume for each oxide, which the added thickness mostly repeats.", "note": "This is one small glass. Its step scatters from glass to glass by 0.6 to 1.2 V, depending on the layer, so only the mean of many is a prediction. A state's shares are as the DFT code divides it among the atoms, and another division would give other shares.", "zero_of_the_shifts": "The blank only adds HfO₂ to HfO₂, which should shift nothing, yet its vacuum step lies 0.26 ± 0.05 V from that of the stack with no layer, for an unknown cause. So the zero of these shifts is unsure by about that much, and those from the blank were mostly more negative than the measured ones.", "threshold_shift_of_all_cells_V": {"mean": -0.271, "standard_error": 0.072, "cells": 125, "mean_from_the_stack_with_no_layer": -0.012}, "r2SCAN": {"vacuum_step_hafnia_less_silica_eV": -1.434, "slab_gap_eV": 2.293, "highest_filled_state_shares": {"Si": 0.0, "O": 0.95, "Hf": 0.04, "V": 0.0, "Nb": 0.0}, "lowest_empty_state_shares": {"Si": 0.0, "O": 0.19, "Hf": 0.04, "V": 0.77, "Nb": 0.0}, "threshold_shift_V": 0.582, "largest_force_left_eV_per_angstrom": 0.057, "dopants": {"Nb": {"effective_coordination_number": 5.73, "oxygen_bond_angstrom": 2.0, "share_of_its_oxygens_on_Si": 0.0, "share_of_its_oxygens_on_Hf": 0.92}, "V": {"effective_coordination_number": 3.87, "oxygen_bond_angstrom": 1.718, "share_of_its_oxygens_on_Si": 0.17, "share_of_its_oxygens_on_Hf": 0.58}}, "Si_O_Si_bridges": 46, "oxygens_on_one_Si": 4, "O_O_bonds": 0}, "structure_from_the_learned_potentials": {"cell_angstrom": [10.5, 10.5, 30.0], "elements": "Si O Si O O O O O O Si O O O O Si Si O Si O Si O O O O Si O Si Si O O Si O O Si Si Si O O O Si O Si O O O Si Si Si Si O O O O O O O O O O O Si Si O O Si O O Si O O O O O O O Hf Hf O O Hf O O O Hf O O Hf O Hf O O Hf O Hf O O Hf Hf O O Hf O O Hf O O O O Hf Hf Hf O O O O O Hf O Hf O O O O O O O O Hf Hf O O O Hf Hf Hf O O O O O O Hf Hf O V O O O O O O V O Nb O V O O O O O V O O O Nb O O V V O O", "tags": "0001010000110101000111100111100111110110010100100001100100011101111000111121211111212121212121111122121121212222111221222221121112212212122212221111111111111111111111111111", "positions_angstrom": [[9.522, 5.212, 6.462], [1.116, 10.161, 7.672], [8.882, 2.516, 6.455], [1.682, 10.047, 11.627], [2.77, 6.05, 5.629], [9.935, 8.277, 15.319], [8.828, 3.955, 5.678], [6.67, 3.954, 9.028], [2.35, 8.626, 5.747], [1.227, 9.735, 6.083], [0.568, 7.933, 12.671], [5.178, 6.953, 17.35], [7.623, 1.512, 6.188], [4.582, 8.365, 10.02], [9.323, 7.994, 6.402], [3.364, 4.432, 9.216], [2.025, 3.406, 5.367], [4.542, 7.228, 8.913], [2.175, 1.933, 7.418], [2.894, 0.474, 11.087], [8.39, 0.914, 10.768], [0.795, 1.825, 9.633], [2.61, 1.992, 11.526], [5.944, 7.46, 8.094], [6.15, 8.318, 6.714], [4.262, 10.325, 11.666], [8.796, 5.777, 11.133], [10.36, 7.998, 9.456], [2.908, 0.362, 9.459], [8.635, 5.38, 7.83], [1.447, 2.0, 5.96], [7.364, 9.026, 10.43], [6.238, 2.24, 10.995], [7.216, 8.046, 11.727], [9.649, 3.715, 12.917], [1.404, 2.83, 10.814], [1.71, 0.561, 5.24], [4.275, 3.133, 9.509], [5.754, 8.268, 12.382], [3.375, 7.465, 6.198], [9.518, 6.581, 5.619], [7.473, 1.654, 11.887], [7.717, 8.217, 6.294], [4.218, 5.777, 9.574], [3.365, 7.484, 7.823], [2.111, 4.739, 6.343], [1.662, 8.428, 11.598], [8.258, 4.146, 8.805], [6.875, 0.624, 7.354], [3.033, 4.495, 7.639], [9.944, 7.774, 7.908], [6.907, 0.62, 13.029], [0.341, 3.188, 11.962], [5.924, 9.937, 6.806], [8.842, 2.826, 8.053], [9.852, 9.48, 9.86], [4.935, 7.755, 5.742], [0.576, 4.932, 6.842], [10.242, 9.147, 5.713], [1.379, 7.94, 10.052], [8.384, 10.128, 9.793], [5.804, 2.671, 9.487], [5.98, 1.523, 8.346], [9.652, 6.863, 10.34], [4.441, 8.706, 11.577], [8.851, 4.406, 10.263], [7.337, 6.478, 11.295], [1.67, 0.915, 8.57], [10.326, 1.927, 6.083], [8.086, 10.448, 8.199], [2.021, 4.18, 10.115], [3.122, 7.923, 12.095], [8.354, 7.491, 17.124], [10.01, 10.332, 13.61], [1.437, 4.687, 24.756], [1.13, 1.289, 17.78], [8.442, 6.132, 23.226], [5.098, 3.704, 20.801], [1.486, 1.277, 21.187], [2.976, 7.854, 20.664], [1.494, 6.348, 21.059], [2.81, 1.108, 19.052], [6.686, 2.297, 22.75], [10.386, 2.349, 20.631], [1.431, 2.244, 24.693], [4.733, 9.452, 17.363], [3.186, 3.54, 24.332], [1.299, 8.848, 20.908], [6.687, 3.547, 24.336], [3.166, 6.477, 19.013], [4.94, 9.938, 24.752], [1.551, 4.948, 19.5], [10.184, 7.539, 22.735], [3.187, 2.466, 20.612], [8.384, 1.168, 21.06], [4.911, 1.103, 21.056], [6.592, 2.369, 20.413], [4.459, 10.368, 19.198], [6.69, 10.266, 22.939], [8.443, 9.944, 24.75], [6.413, 2.441, 17.25], [3.19, 5.011, 22.94], [2.63, 7.674, 16.403], [6.661, 7.874, 20.673], [10.187, 10.266, 22.929], [6.766, 9.277, 19.019], [3.185, 2.29, 22.744], [6.815, 6.398, 19.228], [4.94, 0.881, 23.23], [10.19, 8.793, 24.318], [1.438, 0.878, 23.218], [10.179, 2.293, 22.739], [2.92, 8.955, 18.894], [9.694, 8.739, 18.884], [8.44, 6.435, 21.036], [8.438, 2.251, 24.702], [4.94, 6.129, 23.229], [4.797, 2.969, 16.248], [3.192, 8.792, 24.322], [6.7, 7.545, 22.744], [3.194, 7.538, 22.74], [3.192, 10.262, 22.932], [4.934, 4.69, 24.76], [3.299, 3.977, 19.121], [6.702, 0.97, 15.817], [1.44, 7.496, 24.688], [4.819, 8.91, 20.649], [6.614, 8.405, 17.059], [10.206, 7.732, 20.632], [8.45, 7.501, 24.701], [6.689, 5.017, 22.947], [9.147, 4.643, 17.494], [8.438, 0.885, 23.224], [1.439, 6.124, 23.222], [4.965, 5.188, 19.419], [4.933, 2.247, 24.706], [8.591, 3.753, 20.319], [4.945, 7.497, 24.699], [8.44, 4.695, 24.757], [10.189, 5.011, 22.936], [4.963, 6.4, 21.04], [6.695, 8.794, 24.328], [10.186, 3.541, 24.328], [1.441, 9.938, 24.743], [9.307, 3.532, 16.122], [2.295, 1.694, 16.23], [0.526, 9.953, 17.079], [5.305, 1.685, 18.756], [8.309, 8.346, 12.867], [10.235, 0.763, 19.296], [8.417, 9.046, 20.943], [3.643, 7.891, 17.585], [1.502, 3.764, 21.07], [8.43, 5.255, 19.218], [9.344, 5.279, 12.562], [6.105, 0.116, 14.539], [9.975, 2.128, 16.697], [0.691, 3.13, 18.833], [10.236, 6.048, 19.266], [3.146, 3.149, 14.123], [10.017, 3.785, 14.507], [9.843, 8.764, 13.653], [8.331, 2.79, 12.658], [6.604, 3.988, 18.669], [6.374, 9.016, 15.115], [8.545, 10.351, 19.438], [4.467, 0.644, 14.503], [7.687, 3.314, 15.855], [3.631, 2.147, 15.237], [9.626, 8.909, 16.999], [8.374, 10.023, 17.14], [7.668, 1.465, 18.747]]}, "structure_after_r2SCAN": {"cell_angstrom": [10.5, 10.5, 30.0], "elements": "Si O Si O O O O O O Si O O O O Si Si O Si O Si O O O O Si O Si Si O O Si O O Si Si Si O O O Si O Si O O O Si Si Si Si O O O O O O O O O O O Si Si O O Si O O Si O O O O O O O Hf Hf O O Hf O O O Hf O O Hf O Hf O O Hf O Hf O O Hf Hf O O Hf O O Hf O O O O Hf Hf Hf O O O O O Hf O Hf O O O O O O O O Hf Hf O O O Hf Hf Hf O O O O O O Hf Hf O V O O O O O O V O Nb O V O O O O O V O O O Nb O O V V O O", "tags": "0001010000110101000111100111100111110110010100100001100100011101111000111121211111212121212121111122121121212222111221222221121112212212122212221111111111111111111111111111", "positions_angstrom": [[9.522, 5.212, 6.462], [1.116, 10.161, 7.672], [8.882, 2.516, 6.455], [1.676, 10.049, 11.606], [2.77, 6.05, 5.629], [9.916, 8.272, 15.238], [8.828, 3.955, 5.678], [6.67, 3.954, 9.028], [2.35, 8.626, 5.747], [1.227, 9.735, 6.083], [0.551, 7.936, 12.633], [5.143, 6.954, 17.213], [7.623, 1.512, 6.188], [4.566, 8.368, 10.015], [9.323, 7.994, 6.402], [3.367, 4.434, 9.21], [2.025, 3.406, 5.367], [4.542, 7.228, 8.913], [2.175, 1.933, 7.418], [2.889, 0.482, 11.078], [8.381, 0.92, 10.747], [0.789, 1.824, 9.625], [2.602, 1.999, 11.51], [5.944, 7.46, 8.094], [6.15, 8.318, 6.714], [4.252, 10.328, 11.661], [8.771, 5.787, 11.11], [10.352, 8.001, 9.452], [2.914, 0.369, 9.452], [8.635, 5.38, 7.83], [1.447, 2.0, 5.96], [7.341, 9.034, 10.407], [6.225, 2.248, 10.988], [7.188, 8.041, 11.69], [9.639, 3.733, 12.872], [1.401, 2.837, 10.792], [1.71, 0.561, 5.24], [4.272, 3.133, 9.493], [5.738, 8.267, 12.365], [3.375, 7.465, 6.198], [9.518, 6.581, 5.619], [7.468, 1.665, 11.86], [7.717, 8.217, 6.294], [4.22, 5.778, 9.576], [3.365, 7.484, 7.823], [2.111, 4.739, 6.343], [1.659, 8.433, 11.577], [8.258, 4.146, 8.805], [6.875, 0.624, 7.354], [3.033, 4.495, 7.639], [9.944, 7.774, 7.908], [6.898, 0.624, 12.991], [0.336, 3.21, 11.93], [5.924, 9.937, 6.806], [8.842, 2.826, 8.053], [9.844, 9.477, 9.872], [4.935, 7.755, 5.742], [0.576, 4.932, 6.842], [10.242, 9.147, 5.713], [1.375, 7.938, 10.036], [8.377, 10.127, 9.786], [5.799, 2.674, 9.478], [5.98, 1.523, 8.346], [9.636, 6.868, 10.328], [4.424, 8.712, 11.57], [8.852, 4.408, 10.259], [7.304, 6.475, 11.248], [1.67, 0.915, 8.57], [10.326, 1.927, 6.083], [8.086, 10.448, 8.199], [2.02, 4.185, 10.1], [3.111, 7.932, 12.097], [8.336, 7.496, 17.047], [9.971, 10.343, 13.506], [1.393, 4.703, 24.624], [1.082, 1.282, 17.646], [8.398, 6.148, 23.093], [5.068, 3.719, 20.664], [1.44, 1.285, 21.046], [2.945, 7.861, 20.53], [1.462, 6.353, 20.92], [2.766, 1.124, 18.903], [6.641, 2.312, 22.618], [10.341, 2.362, 20.499], [1.386, 2.26, 24.561], [4.725, 9.451, 17.246], [3.142, 3.555, 24.2], [1.269, 8.851, 20.775], [6.643, 3.562, 24.204], [3.13, 6.495, 18.854], [4.896, 9.954, 24.62], [1.493, 4.951, 19.363], [10.14, 7.555, 22.602], [3.129, 2.47, 20.476], [8.327, 1.169, 20.926], [4.863, 1.11, 20.92], [6.528, 2.366, 20.279], [4.418, 10.38, 19.056], [6.646, 10.282, 22.807], [8.399, 9.96, 24.618], [6.374, 2.478, 17.128], [3.146, 5.026, 22.808], [2.611, 7.718, 16.264], [6.629, 7.893, 20.55], [10.142, 10.281, 22.796], [6.755, 9.276, 18.897], [3.141, 2.305, 22.612], [6.772, 6.418, 19.104], [4.896, 0.897, 23.098], [10.146, 8.809, 24.186], [1.394, 0.894, 23.085], [10.134, 2.309, 22.606], [2.882, 8.976, 18.756], [9.669, 8.766, 18.784], [8.397, 6.439, 20.908], [8.394, 2.267, 24.57], [4.896, 6.144, 23.097], [4.725, 2.98, 16.166], [3.147, 8.807, 24.19], [6.656, 7.56, 22.611], [3.149, 7.554, 22.608], [3.148, 10.278, 22.8], [4.89, 4.706, 24.628], [3.248, 3.993, 19.023], [6.69, 0.964, 15.757], [1.395, 7.512, 24.556], [4.787, 8.925, 20.509], [6.584, 8.374, 16.958], [10.174, 7.746, 20.512], [8.405, 7.516, 24.568], [6.645, 5.033, 22.814], [9.116, 4.649, 17.382], [8.394, 0.901, 23.092], [1.395, 6.14, 23.089], [4.92, 5.2, 19.293], [4.889, 2.262, 24.574], [8.547, 3.758, 20.181], [4.901, 7.513, 24.566], [8.395, 4.71, 24.625], [10.144, 5.027, 22.804], [4.906, 6.415, 20.908], [6.651, 8.81, 24.196], [10.141, 3.556, 24.196], [1.397, 9.954, 24.611], [9.262, 3.524, 16.025], [2.205, 1.733, 16.07], [0.526, 9.937, 16.978], [5.257, 1.703, 18.625], [8.292, 8.327, 12.822], [10.18, 0.783, 19.165], [8.379, 9.058, 20.839], [3.609, 7.893, 17.466], [1.426, 3.776, 20.936], [8.382, 5.27, 19.101], [9.317, 5.296, 12.54], [6.073, 0.12, 14.48], [9.886, 2.099, 16.599], [0.662, 3.129, 18.698], [10.185, 6.067, 19.144], [3.156, 3.167, 14.0], [10.038, 3.794, 14.454], [9.822, 8.774, 13.582], [8.326, 2.8, 12.628], [6.563, 4.017, 18.531], [6.349, 9.016, 15.019], [8.501, 10.366, 19.324], [4.431, 0.644, 14.446], [7.643, 3.338, 15.716], [3.586, 2.158, 15.128], [9.601, 8.919, 16.9], [8.367, 10.041, 17.01], [7.61, 1.472, 18.62]]}, "run_times": ["melt and quench of 2 cells with the learned potential PET-MAD, 64 runs (172 atoms): 3,737 to 7,446 s each on 4 vCPUs (AMD EPYC, Intel Xeon).", "r²SCAN relaxation, 128 runs (172 atoms): 113 to 1,363 s each on 16 vCPUs (AMD EPYC, Intel Xeon).", "HSE06 single point, 4 runs (172 atoms): 660 to 1,230 s each on 16 vCPUs (AMD EPYC, Intel Xeon)."]}